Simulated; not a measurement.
{"property": "hyperfine couplings of a paramagnetic defect, as ESR and ENDOR would see them", "host": "β-Ga₂O₃", "formula": "Ga2O3", "defect": "an interstitial N", "symbol": "N_i", "charge": 2, "spin_S": "1/2", "method": "Every coupling is calculated by DFT, and not measured, in the plane-wave PAW program VASP 6.6.1 (a patched build), with the tensors as in Szász, Hornos, Marsman and Gali (Phys. Rev. B 88, 075202). Each is under its method's name: the screened hybrid HSE06; DD-PBE0, an unscreened hybrid with a share of 1/ε∞ = 0.265 of exact exchange (with ε∞ from r²SCAN in our DFT code); the meta-GGA r²SCAN; or the GGA PBEsol. With less exact exchange a trapped carrier tends to spread further. The cell has 170 sites, on r²SCAN's lattice from our DFT code, with the Γ point alone, a cutoff of 405 eV and the PAW files Ga_d_GW, N and O. The starting structure and the spin came from an earlier search over sites, shapes and spins, in r²SCAN and HSE06 in our DFT code. HSE06 relaxed it at that spin, aiming at forces under 0.05 eV/Å. Each method was then made self-consistent at that one structure and spin, from HSE06's orbitals. The contact term includes VASP's perturbative term for the core's polarisation at N and O, which VASP finds with a GGA's potential in every method. It leaves out the frozen core's polarisation at Ga. The calculation is scalar-relativistic, with no spin–orbit coupling, and so has no g shift and no orbital term. It has no vibrations either. Nuclear spins, moments and abundances are from EasySpin's table, after Stone (IAEA INDC(NDS)-0658 and 0650).", "lab_check": "For nuclei other than transition-metal guests' own, the method passed its check against 73 measured couplings of 45 centres: HSE06's median error in a coupling's size was 7%, with 65 within 30%. DD-PBE0's was 7%, r²SCAN's 10% and PBEsol's 19%. HSE06's median error in 16 measured quadrupole couplings' sizes was 8%, and 58 of 71 centres had the point group of their source's model. Signs weren't checked, and many of the measured values were read from abstracts or from others' tables. Another 8 measured centres have no finished calculation.", "known_error": "In tests in HSE06 on a few centres, the largest coupling of the atom with the most spin changed by up to 7% in a cell twice as large (5 centres, in SiC, AlN, Si₃N₄ and HfO₂), by up to 3% with a higher cutoff and finer grids (9 centres), and by under 1% when relaxed further (10). In the first two of those tests, weaker couplings changed by up to 11% and 6%. All of those were at the Γ point. For five more centres in smaller cells of InGaZnO₄, In₂O₃ and ZnO, three of them at a mean-value point, the higher cutoff and finer grids changed none by over 4%. In narrower gaps the spin reaches further, and the errors are larger: for Se⁺ in Si, in PBEsol, 512 sites on a mesh changed the nearest Si's coupling by about 20%, and a weaker one by over a factor of two. Each PAW file was tested on a few small radicals or free ions, against all-electron X2C in PySCF in the same functional, with the coupling's operator by our own code. Each isotope below has VASP's error in a for the worst test with s-like spin, and for the worst with pure p or d spin, whose a comes from polarisation alone, where there was such a test. Those errors are percentages of the all-electron HSE06 value, and a positive one lies on the side away from zero. With p or d spin, much of r²SCAN's and PBEsol's difference from HSE06 in a is this error in the core's treatment, so b and the atoms' spins compare the functionals more fairly. The field gradients weren't tested in that way. Quadrupole couplings of B, Zn, Ga, Ge and In may be somewhat off. Searching 47 defects again, with three times the random moves, found a state that was over 0.1 eV lower at 5 of their 154 stable charges (3%), all in oxides.", "definitions": "Couplings are for H = S·A·I, with the state's whole spin S, and include the sign of the isotope's magnetic moment. The isotropic part a is the contact term. The axial part b is half of the dipolar principal value of largest size, so an axial tensor has a + 2b along its axis and a − b across it. At g = 2, 28.0 MHz splits a line by 1 mT. Vzz is the electric field gradient's principal value of largest size, and η is |Vxx − Vyy|/|Vzz|. In the methods other than HSE06, b and Vzz are from the principal values whose axes lie nearest to HSE06's. An atom's spin is the net spin, in electrons, of all the space that is nearer to it than to any other atom, so a vacancy's is shared among its neighbours. The parts by angular momentum are those within its PAW sphere, which misses much of a diffuse orbital and can take in some of a neighbour's. Places are in Å from the defect's middle. They and the axes are in the Cartesian frame of the primitive cell below. A small v is a vacancy.", "structure_in_HSE06": {"in_words": "One N lies between the sites, with 2 O at 1.30 to 1.35 Å and 1 Ga at 1.98 Å. Of the host's other atoms, these have drawn apart: Ga–O from 1.83 to 2.74 Å and Ga–O from 1.94 to 2.80 Å.", "atoms_as_element_x_y_z_spin": ["N 0.00 0.00 0.00 0.63", "O 0.41 -0.40 -1.17 0.14", "O -1.25 0.51 0.04 0.14", "Ga 1.28 -0.50 1.43 0.00", "O -0.23 -0.61 2.44 0.00"]}, "spin_on_all_atoms_by_element": {"HSE06": {"Ga": 0.03, "N": 0.63, "O": 0.34}, "DD-PBE0": {"Ga": 0.03, "N": 0.64, "O": 0.33}, "r²SCAN": {"Ga": 0.03, "N": 0.62, "O": 0.35}, "PBEsol": {"Ga": 0.05, "N": 0.56, "O": 0.39}}, "isotopes": {"¹⁴N": {"I": "1", "γ/2π_MHz/T": 3.078, "Q_barn": 0.02044, "natural_abundance_percent": 99.632, "tests_on_radicals": {"with s-like spin": {"all_electron_a_in_HSE06_MHz": 127, "VASP's_error_percent": {"HSE06": 2, "r²SCAN": 13, "PBEsol": 5}}, "with pure p spin": {"all_electron_a_in_HSE06_MHz": 26.2, "VASP's_error_percent": {"HSE06": 6, "r²SCAN": 67, "PBEsol": 22}}, "VASP's_error_in_b_in_HSE06_percent": 3}}, "⁶⁹Ga": {"I": "3/2", "γ/2π_MHz/T": 10.248, "Q_barn": 0.171, "natural_abundance_percent": 60.108, "tests_on_radicals": {"with s-like spin": {"all_electron_a_in_HSE06_MHz": 1783, "VASP's_error_percent": {"HSE06": -1, "r²SCAN": -3, "PBEsol": 0}}, "with pure p spin": {"all_electron_a_in_HSE06_MHz": -310, "VASP's_error_percent": {"HSE06": 22, "r²SCAN": 31, "PBEsol": 5}}, "VASP's_error_in_b_in_HSE06_percent": -2}}, "¹⁷O": {"I": "5/2", "γ/2π_MHz/T": -5.774, "Q_barn": -0.0256, "natural_abundance_percent": 0.038, "tests_on_radicals": {"with s-like spin": {"all_electron_a_in_HSE06_MHz": -275, "VASP's_error_percent": {"HSE06": 3, "r²SCAN": 15, "PBEsol": 6}}, "with pure p spin": {"all_electron_a_in_HSE06_MHz": -58.8, "VASP's_error_percent": {"HSE06": 5, "r²SCAN": 69, "PBEsol": 19}}, "VASP's_error_in_b_in_HSE06_percent": 2}}}, "about_the_shells": "No symmetry was imposed on the runs. The approximate point group has those of the crystal's operations that keep the nearby atoms within 0.07 Å (0.2 Å in a flexible network, if its bonds match), and the main spins and their couplings within 15%, in HSE06 or on a mesh if one was run. Spins and tensors are averaged over it, since the supercell and its k-point often have less symmetry than the defect. Where they split like nuclei by more than that, the group found is too low. A shell is the nuclei of one element that lie about as far from the defect's middle and whose principal values match within about 5% of the largest, by symmetry or by chance. Its values are their mean, and its place, neighbours and axis are those of one of them. Only the defect's own atoms, those with the most spin and the most strongly coupled are given, and none that lies nearly as close to the defect's image in the next cell. The values are for one frozen structure, whose spin can be gathered on fewer atoms than ESR finds. A real centre that hops or tunnels between like distortions shows their average, and one on another of the host's sites may differ.", "approximate_point_group": "C1", "shells": [{"nucleus": "¹⁴N", "count": 1, "role": "the defect's own and the one with the most spin in HSE06", "place_Å": "0.00 0.00 0.00", "neighbours": "2 O at 1.30 to 1.35 Å and 1 Ga at 1.98 Å", "spin_on_each_atom": {"HSE06": 0.633, "DD-PBE0": 0.637, "r²SCAN": 0.619, "PBEsol": 0.563}, "spin_in_its_sphere_in_HSE06": {"s": 0.023, "p": 0.465}, "isotropic_a_MHz": {"HSE06": 44.5, "DD-PBE0": 45.2, "r²SCAN": 59.9, "PBEsol": 25.9}, "core's_part_of_a_in_HSE06_MHz": -39.1, "axial_b_MHz": {"HSE06": 39.5, "DD-PBE0": 39.8, "r²SCAN": 39.6, "PBEsol": 34.6}, "principal_values_in_HSE06_MHz": [124, 5.46, 4.46], "axis_of_b_in_HSE06": "0.38 0.91 -0.16", "quadrupole_coupling_eQVzz/h_MHz": {"HSE06": 4.97, "DD-PBE0": 4.98, "r²SCAN": 5.03, "PBEsol": 4.93}, "η_in_HSE06": 0.4}, {"nucleus": "⁶⁹Ga", "count": 1, "place_Å": "1.14 1.09 -2.28", "from_the_nearest_atom_with_the_most_spin_Å": 2.77, "neighbours": "6 O at 1.90 to 2.05 Å", "spin_on_each_atom": {"HSE06": 0.014, "DD-PBE0": 0.014, "r²SCAN": 0.015, "PBEsol": 0.017}, "spin_in_its_sphere_in_HSE06": {"s": 0.007, "p": 0.009, "d": 0.004}, "isotropic_a_MHz": {"HSE06": 126, "DD-PBE0": 125, "r²SCAN": 148, "PBEsol": 172}, "axial_b_MHz": {"HSE06": 7.44, "DD-PBE0": 7.42, "r²SCAN": 7.72, "PBEsol": 8.38}, "principal_values_in_HSE06_MHz": [141, 119, 119], "axis_of_b_in_HSE06": "0.33 0.71 -0.62", "quadrupole_coupling_eQVzz/h_MHz": {"HSE06": 7.72, "DD-PBE0": 7.76, "r²SCAN": 7.43, "PBEsol": 7.35}, "η_in_HSE06": 0.61}, {"nucleus": "¹⁷O", "count": 1, "place_Å": "-1.25 0.51 0.04", "from_the_nearest_atom_with_the_most_spin_Å": 1.35, "neighbours": "1 N at 1.35 Å and 2 Ga at 2.00 to 2.21 Å", "spin_on_each_atom": {"HSE06": 0.138, "DD-PBE0": 0.137, "r²SCAN": 0.141, "PBEsol": 0.153}, "spin_in_its_sphere_in_HSE06": {"s": 0.003, "p": 0.104}, "isotropic_a_MHz": {"HSE06": -20.7, "DD-PBE0": -21.1, "r²SCAN": -28.7, "PBEsol": -11.0}, "core's_part_of_a_in_HSE06_MHz": 19.6, "axial_b_MHz": {"HSE06": -26.2, "DD-PBE0": -26.1, "r²SCAN": -26.1, "PBEsol": -26.5}, "principal_values_in_HSE06_MHz": [-73.1, 7.33, 3.67], "axis_of_b_in_HSE06": "0.43 0.90 -0.07", "quadrupole_coupling_eQVzz/h_MHz": {"HSE06": -12.1, "DD-PBE0": -12.2, "r²SCAN": -11.9, "PBEsol": -11.1}, "η_in_HSE06": 0.35}, {"nucleus": "¹⁷O", "count": 1, "place_Å": "0.41 -0.40 -1.17", "from_the_nearest_atom_with_the_most_spin_Å": 1.3, "neighbours": "1 N at 1.30 Å and 2 Ga at 1.99 to 2.17 Å", "spin_on_each_atom": {"HSE06": 0.144, "DD-PBE0": 0.143, "r²SCAN": 0.142, "PBEsol": 0.149}, "spin_in_its_sphere_in_HSE06": {"s": 0.002, "p": 0.108}, "isotropic_a_MHz": {"HSE06": -13.9, "DD-PBE0": -14.1, "r²SCAN": -24.0, "PBEsol": -5.97}, "core's_part_of_a_in_HSE06_MHz": 20.3, "axial_b_MHz": {"HSE06": -27.8, "DD-PBE0": -27.8, "r²SCAN": -27.2, "PBEsol": -26.5}, "principal_values_in_HSE06_MHz": [-69.4, 14.8, 13.0], "axis_of_b_in_HSE06": "0.39 0.91 -0.10", "quadrupole_coupling_eQVzz/h_MHz": {"HSE06": -12.0, "DD-PBE0": -12.0, "r²SCAN": -11.8, "PBEsol": -11.1}, "η_in_HSE06": 0.73}, {"nucleus": "⁶⁹Ga", "count": 1, "place_Å": "1.28 -0.50 1.43", "from_the_nearest_atom_with_the_most_spin_Å": 1.98, "neighbours": "3 O at 1.79 to 1.82 Å and 1 N at 1.98 Å", "spin_on_each_atom": {"HSE06": -0.001, "DD-PBE0": -0.001, "r²SCAN": -0.002, "PBEsol": 0.002}, "spin_in_its_sphere_in_HSE06": {"s": -0.003, "p": -0.007, "d": 0.002}, "isotropic_a_MHz": {"HSE06": -40.6, "DD-PBE0": -40.8, "r²SCAN": -44.0, "PBEsol": -31.9}, "axial_b_MHz": {"HSE06": -2.64, "DD-PBE0": -2.69, "r²SCAN": -3.04, "PBEsol": -2.05}, "principal_values_in_HSE06_MHz": [-45.9, -39.6, -36.2], "axis_of_b_in_HSE06": "0.41 -0.44 0.80", "quadrupole_coupling_eQVzz/h_MHz": {"HSE06": 58.0, "DD-PBE0": 58.3, "r²SCAN": 56.0, "PBEsol": 54.3}, "η_in_HSE06": 0.12}, {"nucleus": "⁶⁹Ga", "count": 1, "place_Å": "-2.10 -0.73 1.67", "from_the_nearest_atom_with_the_most_spin_Å": 2.78, "neighbours": "6 O at 1.89 to 2.21 Å", "spin_on_each_atom": {"HSE06": 0.005, "DD-PBE0": 0.004, "r²SCAN": 0.005, "PBEsol": 0.007}, "spin_in_its_sphere_in_HSE06": {"s": 0.002, "p": 0.002, "d": 0.001}, "isotropic_a_MHz": {"HSE06": 35.6, "DD-PBE0": 35.1, "r²SCAN": 44.4, "PBEsol": 54.9}, "axial_b_MHz": {"HSE06": 2.0, "DD-PBE0": 1.98, "r²SCAN": 2.19, "PBEsol": 2.54}, "principal_values_in_HSE06_MHz": [39.6, 33.9, 33.3], "axis_of_b_in_HSE06": "-0.43 -0.51 0.74", "quadrupole_coupling_eQVzz/h_MHz": {"HSE06": 19.9, "DD-PBE0": 20.0, "r²SCAN": 19.4, "PBEsol": 19.0}, "η_in_HSE06": 0.41}, {"nucleus": "⁶⁹Ga", "count": 1, "place_Å": "1.08 -2.18 -2.19", "from_the_nearest_atom_with_the_most_spin_Å": 3.28, "neighbours": "6 O at 1.91 to 2.17 Å", "spin_on_each_atom": {"HSE06": 0.007, "DD-PBE0": 0.007, "r²SCAN": 0.007, "PBEsol": 0.009}, "spin_in_its_sphere_in_HSE06": {"s": 0.002, "p": 0.003, "d": 0.002}, "isotropic_a_MHz": {"HSE06": 29.5, "DD-PBE0": 28.7, "r²SCAN": 39.3, "PBEsol": 54.3}, "axial_b_MHz": {"HSE06": 3.38, "DD-PBE0": 3.36, "r²SCAN": 3.6, "PBEsol": 4.04}, "principal_values_in_HSE06_MHz": [36.2, 26.2, 26.0], "axis_of_b_in_HSE06": "-0.30 0.74 0.61", "quadrupole_coupling_eQVzz/h_MHz": {"HSE06": 24.1, "DD-PBE0": 24.3, "r²SCAN": 23.5, "PBEsol": 23.1}, "η_in_HSE06": 0.56}, {"nucleus": "⁶⁹Ga", "count": 1, "place_Å": "1.17 2.48 0.83", "from_the_nearest_atom_with_the_most_spin_Å": 2.86, "neighbours": "4 O at 1.83 to 1.89 Å", "spin_on_each_atom": {"HSE06": 0.003, "DD-PBE0": 0.003, "r²SCAN": 0.002, "PBEsol": 0.004}, "spin_in_its_sphere_in_HSE06": {"d": 0.001}, "isotropic_a_MHz": {"HSE06": -8.41, "DD-PBE0": -8.53, "r²SCAN": -7.83, "PBEsol": -4.67}, "axial_b_MHz": {"HSE06": 0.97, "DD-PBE0": 0.96, "r²SCAN": 0.94, "PBEsol": 1.18}, "principal_values_in_HSE06_MHz": [-9.61, -9.15, -6.47], "axis_of_b_in_HSE06": "0.48 0.87 0.13", "quadrupole_coupling_eQVzz/h_MHz": {"HSE06": 14.6, "DD-PBE0": 14.6, "r²SCAN": 14.2, "PBEsol": 14.4}, "η_in_HSE06": 0.73}], "agreement_between_methods": {"about": "Each is against HSE06. The overlap is 1 − Σ|s − s′|/Σ(|s| + |s′|) over all atoms, and is 1 where their spins are the same. The counts and the mean are over the shells above that have a principal value of 5 MHz or more in HSE06, and the mean is of the changes' sizes, in the principal value whose axis lies nearest to that of HSE06's largest. DD-PBE0 has nearly HSE06's share of exact exchange in this host, so their agreement is little test.", "DD-PBE0": {"overlap_of_the_atoms'_spins": 1.0, "shells_with_the_same_sign_of_a": "8 of 8", "same_strongest_shell": true, "mean_change_in_the_largest_principal_value_percent": 1}, "r²SCAN": {"overlap_of_the_atoms'_spins": 0.98, "shells_with_the_same_sign_of_a": "8 of 8", "same_strongest_shell": true, "mean_change_in_the_largest_principal_value_percent": 15}, "PBEsol": {"overlap_of_the_atoms'_spins": 0.93, "shells_with_the_same_sign_of_a": "8 of 8", "same_strongest_shell": true, "mean_change_in_the_largest_principal_value_percent": 33}}, "host_crystal": {"space_group": "C2/m", "primitive_cell_Å": ["0.0000 3.0398 0.0000", "-1.3888 0.0000 5.6410", "6.1283 -1.5199 0.0022"], "supercell_matrix": [[-2, -2, -1], [-4, 1, 0], [1, -1, -2]], "nearest_image_Å": 12.6}, "run_times": ["a rough start in PBEsol or PBEsol+U, an HSE06 relaxation, and the couplings in HSE06 and then in the three other methods, in VASP (171 atoms): 8,944 s on 32 vCPUs (AMD EPYC)."]}